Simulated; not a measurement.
{"formula": "Cs3Y3PuO8", "space_group": "R-3m", "property": "magnetic ground state among collinear orders", "method": {"name": "r²SCAN", "program": "dft", "known_error": "On compounds of Ce, Yb and the actinides in our tests, it told rightly whether a magnet has a net moment or is an antiferromagnet in 29 of 41, and gave moments to 30 of 43 that have no magnetic order."}, "notes": ["The moments are spins alone, and a site's is that within a sphere whose radius is about 0.4 of its atom's shortest bond.", "The values with spin–orbit coupling rest on a further run, with no atom moved and the spins started along c. All the others leave it out. A small change in an actinide's spin doesn't show that the coupling matters little.", "A partly filled 5f shell has several states in r²SCAN, and a calculation can end in one that is up to 0.1 eV per atom above the lowest, with another gap and another ranking of the magnetic orders.", "The moments on plutonium are the spins alone, without the orbital moment, which opposes the spin and is usually as large or larger. The real moments on plutonium, and their order, may be quite different, or they may vanish.", "r²SCAN puts the filled 5f levels of plutonium too high and the empty ones too low, so the real gap may be much wider than r²SCAN's, as it was by 1.5 to 2 eV in our tests of three dioxides.", "With spin–orbit coupling a gap in r²SCAN is usually too narrow, so it needn't be nearer the real one than the gap without."], "caution": "Some of these results are doubtful; see the notes after them.", "values": {"magnetic_order": "ferromagnetic", "kind_of_order_is_decided_in_this_method": false, "net_moment_μB_per_formula_unit": 4.0, "magnetisation_T": 0.16, "site_moments_μB": {"Pu": 3.57}, "with_spin_orbit": {"sizes_of_spin_moments_μB": {"Pu": 3.4}, "net_spin_moment_μB_per_formula_unit": 3.85}, "without_it_on_the_same_k_points": {"sizes_of_spin_moments_μB": {"Pu": 3.57}, "net_spin_moment_μB_per_formula_unit": 4.0}, "list_of_orders": null}, "structure": {"cell": {"a": 7.014, "c": 20.826}, "sites": [["Cs", "9d", 0.5, 0, 0.5], ["Y", "9e", 0.5, 0, 0], ["Pu", "3a", 0, 0, 0], ["O", "6c", 0, 0, 0.2804], ["O", "18h", 0.1623, 0.8377, 0.0522]], "relaxed_in": "r²SCAN", "starting_structure": "a calculated one from the Alexandria database"}, "ground_state": {"method": "r²SCAN", "program": "dft", "energy_above_hull_meV_per_atom": 13}, "notes_on_the_results": {"notes": ["The magnetic order is undecided, since the lowest states are too close to rank with confidence. One of them has opposed spins and no net moment, and the values are for another.", "This is the lowest state found from four collinear starts. With the two compared states relaxed and with the full k-points, the best other state lies 0.4 meV per Pu higher. The gap depends on the order: in r²SCAN and on the same k-points, another state, with opposed spins and no net moment, has a gap that is 0.09 eV wider.", "The runs that ranked the magnetic orders may have filled the f orbitals differently, so the energies of the first, rougher runs aren't listed.", "Parallel spins gain 15.6 meV per Pu by a distortion that changes the crystal's symmetry, to which an opposed order led, and the comparison allows for that. Much of that gain may come from another filling of the f orbitals, and not from the atoms' moves.", "A run with spin–orbit coupling can settle in several states, so it was started both afresh and from the saved density of a run without the coupling. The start from the density gives the values with the coupling, since it ended 49 meV per Pu atom below the fresh start, which had a gap of 1.31 eV. These starts can't rule out a still lower state. Each run that read the density was on the DFT code, and its time includes a repeat of the run that saved it."]}}